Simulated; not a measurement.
{"property": "XPS core-level shifts at a defect", "host": "monoclinic HfO₂", "formula": "HfO2", "space_group": "P2_1/c", "defect": "Mg on a site of Hf next to Mg on a site of Hf", "symbol": "Mg_Hf–Mg_Hf(-2)", "charge": -2, "series": ["Core-level shifts of Mg in monoclinic HfO₂", "Core-level shifts of the host's atoms around a guest on a site of Hf next to Mg on a site of Hf in monoclinic HfO₂"], "method": "Every value is calculated by DFT, and not measured, in the plane-wave PAW program VASP 6.6.1. The cell has 144 sites, on a lattice from r²SCAN in our DFT code, with one mean-value k-point, a cutoff of 410 eV and the PAW files Hf_sv_GW, Mg_GW and O. The start is the lowest state of this charge in an earlier search of many sites, shapes and spins, in r²SCAN and HSE06. Its relaxation is in the meta-GGA r²SCAN, as a closed shell. That state's bonds, charges and core levels are used to choose at most three atoms, within 5.5 Å of the defect. On that structure, r²SCAN, the screened hybrid HSE06 and the GGA PBEsol give each one's binding energy as the difference of two total energies (ΔSCF), without and with a whole core hole. Its electron leaves the cell, the valence electrons relax, and the atoms and the other core electrons are held. The hole has no spin, and there is no spin–orbit coupling. Such an energy holds a constant of the PAW file, so only its shift is given, from a reference in the same supercell. Our own code aligns each cell with the perfect one by its far atoms' core levels, and takes out the potential of a charged defect's images, as Kumagai and Oba's point charges (Phys. Rev. B 89, 195205) in the crystal's calculated static permittivity. Bader charges are from critic2, with the smooth valence density summed in the whole density's basins, so they can differ from all-electron ones. The warm-ups start from neutral atoms' density, which in a charged cell draws a harmless warning from VASP's mixer (BRMIX).", "definitions": "A positive shift is to a higher binding energy. It's that between two peaks of one sample, with one Fermi level, in the limit of few defects. A defect that moves the Fermi level also moves all the peaks together, which isn't counted. A charged defect's own potential is counted, with no screening by free carriers or by a nearby defect of the other sign. The initial-state part is from the Kohn–Sham core level in the ground state, and the screening part is the rest, which is negative where the electrons screen the hole better than at the reference. The final state is the one that an SCF with a closed shell reached, and there are no satellites, widths or intensities. Few atoms lie beside a dilute defect, so a shift doesn't show that its peak could be seen. A small v is a vacancy.", "lab_check": "This method missed its lab check, whose mark was a mean miss of 25%. On 36 shifts of a host's atom with one or two known bonds changed, r²SCAN's mean miss was 0.63 eV, or 56% of the measured shifts' mean size (59% in HSE06 and 52% in PBEsol). Of the 34 that were measured at 0.3 eV or more, it gave 33 the right sign and 1 almost no shift, but it gave the smaller shift of Si–H in silicon the wrong sign. All are lines of O, C, Si, Ge or As, so no metal's line was checked, and none was measured at a lone defect in a bulk crystal. They are of the same bond at a surface, at an interface or in a film, where its strain, screening and charge differ. Our shift was too large in 13 of the 14 where our defect was charged (mostly O–H), and too small in 15 of the 22 where it was neutral. On 6 shifts between two forms of a guest, mostly in heavily doped or implanted samples, r²SCAN's mean miss was 2.55 eV (89%), with every sign right. Most of that miss is from two shifts in SiO₂ between forms of opposite charge, which it made about 2.5 times too large.", "known_error": "In our tests in r²SCAN, a cell about twice as large moved 35 shifts at 16 charged defects by a mean 0.02 eV (1.5% of their mean size) and at most 0.08, and 12 shifts at 6 neutral ones by a mean 0.04 eV (6%) and at most 0.15, at a deep defect in silicon. A cutoff of 600 eV with harder PAW files for the light elements moved 20 shifts by a mean 0.01 eV (0.7%). Like atoms' core levels in the perfect cells differ by up to 0.04 eV, and mostly by under 0.01, so a shift of under 0.1 eV means little. Searching 61 defects again, with three times the random moves, found a lower state at 7 of their 183 stable charges (4%).", "notes": ["In our test on one pair of gas molecules, the frozen core of this PAW file for Mg made the Mg 2p shift 13% larger than all-electron ΔSCF's in PySCF."], "lines": [{"line": "Mg 2p", "atom": "Mg1", "which": "the defect's own Mg", "neighbours_in_r²SCAN": "7 O at 2.02 to 2.33 Å", "Bader_charge_in_r²SCAN_e": 1.71, "against": "the line of Mg_Hf(-2) in the same crystal", "shift_eV": {"r²SCAN": 0.27, "HSE06": 0.3, "PBEsol": 0.24}, "agreement_between_methods": "The three methods agree on the sign. They span 0.06 eV, or 22% of their mean size.", "parts_in_r²SCAN_eV": {"initial_state": 0.27, "screening": 0.0}, "alignment_and_images_included_in_r²SCAN_eV": -0.07, "reference_sites_in_r²SCAN": [{"neighbours": "7 O at 2.01 to 2.49 Å", "Bader_charge_e": 1.71}]}, {"line": "Mg 2p", "atom": "Mg2", "which": "the defect's own Mg", "neighbours_in_r²SCAN": "6 O at 2.05 to 2.32 Å", "Bader_charge_in_r²SCAN_e": 1.7, "against": "the line of Mg_Hf(-2) in the same crystal", "shift_eV": {"r²SCAN": 0.14, "HSE06": 0.15, "PBEsol": 0.15}, "agreement_between_methods": "The three methods agree on the sign. They span 0.01 eV, or 7% of their mean size.", "parts_in_r²SCAN_eV": {"initial_state": 0.16, "screening": -0.02}, "alignment_and_images_included_in_r²SCAN_eV": -0.07, "reference_sites_in_r²SCAN": [{"neighbours": "7 O at 2.01 to 2.49 Å", "Bader_charge_e": 1.71}]}, {"line": "O 1s", "atom": "O4", "which": "the O whose bonds the defect changes most, or one of several such, which is on or near a site of its own, 2.0 Å from the nearest part of the defect", "neighbours_in_r²SCAN": "1 O at 1.49 Å, 1 Mg at 2.04 Å and 1 Hf at 2.20 Å", "Bader_charge_in_r²SCAN_e": -0.73, "against": "the line of O on the same kind of site in the perfect crystal", "note": "With the hole the lowest empty level lies only 0.11 eV in PBEsol above the highest filled one, at this k-point. So some charge may have fallen towards that hole, or another final state may lie close by, and this shift is less sure.", "shift_eV": {"r²SCAN": 1.76, "HSE06": 1.9, "PBEsol": 1.61}, "shift_from_the_mean_line_of_all_its_sites_eV": {"r²SCAN": 1.52, "HSE06": 1.64, "PBEsol": 1.37}, "agreement_between_methods": "The three methods agree on the sign. They span 0.29 eV, or 17% of their mean size.", "parts_in_r²SCAN_eV": {"initial_state": 1.6, "screening": 0.16}, "alignment_and_images_included_in_r²SCAN_eV": -0.54, "reference_sites_in_r²SCAN": [{"share": 0.5, "neighbours": "4 Hf at 2.14 to 2.25 Å", "Bader_charge_e": -1.35, "shift_from_the_mean_eV": 0.24}, {"is_this_atom's": true, "share": 0.5, "neighbours": "3 Hf at 2.04 to 2.14 Å", "Bader_charge_e": -1.29, "shift_from_the_mean_eV": -0.24}]}], "structure_in_r²SCAN": {"shape": "One Mg lies on a 7-fold site of Hf, with 7 O at 2.02 to 2.33 Å. One Mg lies on a 7-fold site of Hf, with 6 O at 2.05 to 2.32 Å. Those two atoms are 3.62 Å apart. Of the host's other atoms, these have drawn together: O–O from 2.79 to 1.49 Å.", "largest_force_eV_per_Å": 0.02, "triplet_above_the_closed_shell_at_this_structure_and_k_point_eV": 3.31, "nearest_and_most_shifted_atoms": {"columns": "atom, x, y and z (Å from the defect's middle), Bader charge (e), and initial-state shift (eV; Hf 4f, Mg 2p and O 1s) from its own site in the perfect crystal, or for one of the defect's own atoms from its reference", "rows": ["Mg1 -0.229 -1.195 1.338 +1.71 +0.27", "Mg2 0.229 1.195 -1.337 +1.70 +0.16", "O3 -0.829 -2.550 -0.041 -1.38 -0.82", "O4 0.918 0.477 1.601 -0.73 +1.60", "O5 1.957 2.140 -0.774 -1.33 -0.62", "O6 1.427 -0.380 -1.891 -1.34 -0.91", "O7 -0.409 2.637 -2.662 -1.38 -0.77", "O8 1.579 -2.141 1.724 -1.33 -0.77", "O9 -1.226 0.058 -0.229 -1.42 -1.20", "O10 -1.270 -2.597 2.623 -1.37 -0.61", "O11 -0.921 0.056 -2.917 -1.36 -0.85", "O12 -1.723 0.107 2.482 -1.38 -0.77", "O13 -0.825 2.757 0.008 -1.35 -0.76", "O14 0.872 -0.012 3.010 -0.77 +2.01", "Hf15 -2.359 -3.584 0.971 +2.64 -0.42", "Hf16 0.703 -0.989 -3.768 +2.64 -0.50"]}, "references": {"Mg_Hf(-2)": "One Mg lies on a 7-fold site of Hf, with 7 O at 2.01 to 2.49 Å."}, "primitive_cell_Å": ["5.1136 0.0000 -0.0068", "0.0000 5.1816 0.0000", "-0.8647 0.0000 5.2237"], "supercell_matrix": [[-1, 2, -1], [1, 2, 1], [2, -1, -1]], "nearest_image_Å": 12.4}, "run_times": ["r²SCAN relaxation in VASP, with core levels and a triplet's single point, 2 runs (144 atoms): 708 to 864 s each on 16 vCPUs (AMD EPYC).", "r²SCAN relaxation of the perfect cell in VASP, with core levels and Bader charges (144 atoms): 341 s on 16 vCPUs (AMD EPYC).", "r²SCAN single point in VASP, and its Bader charges in critic2, 3 runs (144 atoms): 269 to 359 s each on 16 vCPUs (AMD EPYC).", "r²SCAN single points without a core hole and with each, in VASP, from a semilocal warm-up, 3 runs (144 atoms): 500 to 891 s each on 16 vCPUs (AMD EPYC).", "HSE06 single point without a core hole, in VASP, from a semilocal warm-up, 3 runs (144 atoms): 1,096 to 2,160 s each on 16 vCPUs (AMD EPYC, Intel Xeon).", "HSE06 single point with a core hole, in VASP, from a semilocal warm-up, 6 runs (144 atoms): 1,254 to 2,136 s each on 16 vCPUs (AMD EPYC, Intel Xeon).", "PBEsol single points without a core hole and with each, in VASP, from a semilocal warm-up, 3 runs (144 atoms): 219 to 866 s each on 16 vCPUs (AMD EPYC).", "PBEsol single point without a core hole, in VASP, from a semilocal warm-up (144 atoms): 222 s on 16 vCPUs (AMD EPYC)."]}